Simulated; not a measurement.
{"formula": "CsTl2CuCl5", "space_group": "I4/mcm", "property": "band gap", "method": {"name": "HSE06, without phonons or spin–orbit coupling", "program": "dft", "known_error": "In our tests on 44 magnetic insulators of 3d metals, HSE06 missed the measured gap, mostly an edge of absorption, by 0.7 eV on average, and was usually too wide."}, "notes": ["Whether the gap is direct is judged in the zone of the magnetic cell, which is twice as large as the crystal's primitive cell and folds its bands.", "Spin–orbit coupling, which is left out, may narrow this gap.", "In our tests on 202 insulators with thallium, it took 0.15 eV off the gap in the median, and up to 1.0.", "HSE06 with spin–orbit coupling isn't set up here for magnets.", "The remaining notes are on the crystal's structure and ground state.", "r²SCAN binds monovalent Cu in halides too weakly against divalent Cu and the metal, by 0.3 to 0.5 eV for each Cu atom in our tests against measurement. So it makes the real CuCl, CuBr and CuI unstable, and halides with less Cu too stable.", "Without a U, r²SCAN+rVV10 can turn an insulating oxide or halide with moments into a metal.", "r²SCAN+rVV10 can give a metal moments that are too large, or that the real one lacks, and can choose the wrong order."], "caution": "The crystal's structure or ground state is in some doubt; see the notes after the results.", "values": {"band_gap_eV": 1.03, "gap_type": "direct", "least_direct_gap_eV": 1.03, "band_gap_with_spin_orbit_eV": null, "sizes_of_the_largest_moments_within_atomic_spheres_μB": {"Cu": 0.68}}, "structure": {"cell": {"a": 8.439, "c": 14.317}, "sites": [["Cs", "4a", 0, 0, 0.25], ["Tl", "8h", 0.1642, 0.6642, 0], ["Cu", "4b", 0, 0.5, 0.25], ["Cl", "4c", 0, 0, 0], ["Cl", "16l", 0.1433, 0.6433, 0.3522]], "relaxed_in": "r²SCAN+rVV10", "starting_structure": "a calculated one from the Alexandria database"}, "ground_state": {"method": "r²SCAN+rVV10", "program": "dft", "energy_above_hull_meV_per_atom": 27, "band_gap_eV": 0.0, "band_gap_with_spin_orbit_eV": 0.0, "magnetic_order": "antiferromagnetic"}, "notes_on_the_results": {"notes": ["The structure was relaxed as a metal's, since r²SCAN+rVV10 leaves it no gap.", "The remaining notes are on the crystal's structure and ground state.", "In its magnetic order, a distortion strains the crystal by up to 1.4% and shifts atoms by up to 0.04 Å, which is averaged out in the structure that is given."]}, "run_times": {"this_property": ["HSE06 single point with band energies, 2 runs (36 atoms, 4 k-points, spin-polarised): 58 s (bands at 5 k-points) and 74 s (bands at 3 k-points) on 32 vCPUs (Intel Xeon)."]}}